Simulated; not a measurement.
{"formula": "SrZnO2", "space_group": "Pnma", "property": "barrier to an ion's migration", "of": {"ion": "Zn", "charge": 2, "mechanism": "vacancy", "path": "the easiest"}, "method": {"name": "r²SCAN in a supercell, on paths from nudged elastic bands in the learned potential PET-MAD", "program": "The DFT code, with UPET 0.3.1 and ASE 3.30 for the paths", "known_error": "For doubly charged ions in crystals without moments we have compared only four barriers with measurements, which plain r²SCAN missed by 0.1 to 0.3 eV, three of them too low."}, "notes": ["The barrier is the least energy, above the lowest form of one isolated vacancy, at which the hops that were found join into an endless path. The energy to make the vacancy, its binding to other defects, and zero-point motion are left out.", "The supercell has 64 atoms and repeats every 8.9 Å, with the crystal's lattice held. The vacancy is made by removing Zn²⁺, against a uniform background charge, so no polaron goes with it.", "The potential's own values and the size corrections come from structures that the learned potential PET-MAD relaxed and DFT didn't. The potential was trained on r²SCAN, and has no notion of charge.", "Each energy has its own size correction, for the strain between the defect and its periodic copies, which the potential finds in a cell of 256 atoms. By a sum over point charges, the charge's interaction with its copies makes the barrier too high by about 0.9 eV divided by the static permittivity, which wasn't calculated.", "Fixed settings of the search for hops, unless a run says otherwise: BFGS relaxes the defect's forms to 0.015 eV/Å or for 150 steps, whichever comes first. A band starts with 5 to 9 images between its ends, and has springs of 1 eV/Å² and the improved tangent. FIRE moves it to 0.3 eV/Å or for 25 steps, and then, with its top image climbing and looser limits for the others, to 0.04 eV/Å or for 80 steps. A band that passes a resting place is split there. A top image that hasn't settled is then moved on its own, by BFGS. A hop is given up if its ends relax to other places, if over 0.12 eV/Å is left on its top image, or if an atom jumps over 2.2 Å between images. In a larger cell BFGS relaxes each form and saddle to 0.01 eV/Å or for 110 steps, with a saddle kept from moving along its band. Any band still running 120 minutes into the search is stopped, and so is any relaxation at 180 minutes.", "Fixed settings of DFT's correction of a hop: it takes up to 10 quasi-Newton steps, which start from the potential's force constants and move no atom over 0.2 Å. They end once the next is predicted to change the energy by under 0.02 eV, or 0.06 after the last that is allowed, and that change is added. A saddle whose first forces reach 0.15 eV/Å (rms) is also tested by a step off it.", "The remaining notes are on the crystal's structure and ground state.", "The gap in r²SCAN is typically 20 to 30% too narrow, by our tests."], "caution": "Some of these results are doubtful; see the notes after them.", "values": {"barrier_eV": 1.45, "path_crosses_the_crystal": "along b", "hops_calculated_in_DFT": [{"between": "two Zn sites", "length_Å": 3.34, "direction": "along b", "saddle_above_the_lowest_form_eV": 1.45}], "neighbours_of_the_moving_ion": {"at_the_limiting_saddle": "3 O at 1.80 to 2.00 Å", "nearest_other_atom_there": "Sr at 2.74 Å", "nearest_O_there_had_they_not_moved": "1.54 to 2.17 Å", "nearest_O_when_it_is_on_its_lattice_site": "4 at 1.94 to 2.02 Å"}, "size_correction_in_the_barrier_eV": -0.15, "by_the_learned_potential_alone": {"barrier_eV": 1.53, "energies_along_the_limiting_hop_without_size_correction_eV": [0.0, 0.42, 1.12, 1.6, 1.68, 1.61, 1.12, 0.42, 0.0], "limiting_hop_bows_by_Å": 0.6}}, "structure": {"cell": {"a": 5.818, "b": 3.337, "c": 11.331}, "sites": [["Sr", "4c", 0.1924, 0.25, 0.1311], ["Zn", "4c", 0.2935, 0.25, 0.8689], ["O", "4c", 0.049, 0.25, 0.7418], ["O", "4c", 0.2619, 0.25, 0.4585]], "relaxed_in": "r²SCAN", "starting_structure": "a measured one from the Crystallography Open Database"}, "ground_state": {"method": "r²SCAN", "program": "dft", "energy_above_hull_meV_per_atom": 0, "magnetic_order": "none"}, "notes_on_the_results": {"notes": ["On the potential's vacancy and saddle, r²SCAN found forces of 0.12 eV/Å (rms). Relaxing them in r²SCAN moved atoms by up to 0.07 Å. That took 1 step for the vacancy and 1 step for the saddle.", "By the potential alone, on structures that it relaxed and with its size corrections, joining hops into one network in the ab plane takes 0.79 eV more than its own easiest path.", "Joining hops into one network in all three directions takes 4.15 eV without a size correction, by a calculation that rests partly on structures which only the potential PET-OMat relaxed.", "In the supercell the potential has 1.68 eV for the saddle that limits its own easiest path, and on the same structures, with no atom moved, a second potential, PET-OMat, has 1.46 eV.", "The search follows a limited number of forms and hops, and can miss a lower path. Of 7 candidate hops, 6 were followed to a saddle.", "The remaining notes are on the crystal's structure and ground state.", "Learned potentials relaxed some other structures of this formula and put them higher, and DFT didn't calculate them, so one may still be lower."]}, "run_times": {"this_property": ["The learned potential PET-MAD, relaxations and nudged elastic bands for a vacancy's hops (63 atoms, at least 6 paths, minima and saddles relaxed again with 255 atoms): 35 min on 16 vCPUs (AMD EPYC).", "The learned potential PET-MAD, finite-difference Hessian to precondition DFT's steps, 2 runs (63 atoms): 76 to 78 s each on 4 vCPUs (AMD EPYC).", "r²SCAN single point, 4 runs (63 atoms, 1 k-point, charged cell): 39 to 53 s each on 4 vCPUs, summing to 3.1 min.", "Together these used 9.8 vCPU-hours."]}}